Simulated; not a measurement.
{"formula": "Fr2NaSbCl6", "space_group": "Fm-3m", "property": "Mössbauer parameters", "of": {"nucleus": "121Sb"}, "method": {"name": "r²SCAN+rVV10", "program": "dft", "known_error": "In our tests its isomer shifts missed 16 measured ones by 0.5 mm/s on average, and its quadrupole couplings missed 83 measured ones of various elements, three of them Sb's, by 10% in the median."}, "notes": ["The parameters are for atoms at rest. Velocities are for the γ ray of 37.13 keV.", "The isomer shift is against InSb, from the density at the nucleus by a straight line that is fitted to the measured shifts of 16 sites. In our tests that line put InSb itself at +0.47 mm/s, and not at zero. How well it ranks similar crystals hasn't been tested.", "The values leave out spin–orbit coupling.", "The remaining notes are on the crystal's structure and ground state.", "Nearly all the compounds of Fr from which the hull is built are copies of like elements' compounds, so a missing competing phase is likelier than usual.", "The gap of a halide in r²SCAN+rVV10 is typically 25 to 35% too narrow, by our tests."], "values": {"sites": {"Sb": {"isomer_shift_mm_per_s": -10.94, "quadrupole_coupling_mm_per_s": 0}}}, "structure": {"cell": {"a": 10.735}, "sites": [["Fr", "8c", 0.25, 0.25, 0.25], ["Na", "4a", 0, 0, 0], ["Sb", "4b", 0.5, 0.5, 0.5], ["Cl", "24e", 0.2536, 0, 0]], "relaxed_in": "r²SCAN+rVV10", "starting_structure": "a guess, made by putting other elements into another crystal's structure, with its cell estimated from like compounds, by learned potentials and a fit to DFT's volumes"}, "ground_state": {"method": "r²SCAN+rVV10", "program": "dft", "energy_above_hull_meV_per_atom": 0, "magnetic_order": "none"}, "notes_on_the_results": {"notes": ["By Löwdin's projections, Sb's valence shell holds 1.96 s and 1.91 p electrons. These counts move charge from anions to cations, so they compare only between sites with like neighbours, and to about 0.03 electron. In a few test crystals an s electron was worth about −19 mm/s of shift, and a p electron +1."]}, "run_times": {"this_property": ["r²SCAN+rVV10 single point with electric field gradients (10 atoms, 5×5×5 k-mesh): 20 s on 4 vCPUs (Intel Xeon).", "r²SCAN+rVV10 single point (10 atoms, 5×5×5 k-mesh): 23 s on 4 vCPUs (Intel Xeon).", "Together these used 2.9 vCPU-minutes."]}}